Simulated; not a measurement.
{"formula": "K2Zn(SO4)2·6H2O", "space_group": "P2_1/c", "property": "band gap under pressure", "method": {"name": "r²SCAN, from cells of slightly less and more volume with the shape and atoms relaxed, at 0 K", "program": "dft", "known_error": "In our tests of r²SCAN on nine mostly stiff crystals without moments, the gap's dE/d ln V was on average 1.0 eV from the measured one and its dE/dP 7 meV per GPa, though a soft crystal's error per GPa can be many times that."}, "notes": ["The remaining notes are on the crystal's structure and ground state.", "The gap in r²SCAN is typically 20 to 30% too narrow, by our tests."], "caution": "Some of these results are doubtful; see the notes after them.", "structure": {"cell": {"a": 6.156, "b": 12.111, "c": 8.956, "beta": 104.42}, "sites": [["K", "4e", 0.3444, 0.1574, 0.6345], ["Zn", "2a", 0, 0, 0], ["H", "4e", -0.0027, 0.1915, 0.8563], ["H", "4e", 0.0737, 0.6011, 0.7718], ["H", "4e", 0.0922, 0.1241, 0.2542], ["H", "4e", 0.3211, 0.0876, 0.2201], ["H", "4e", 0.3293, 0.6452, 0.5274], ["H", "4e", 0.3384, 0.559, 0.3982], ["S", "4e", 0.2768, 0.6331, 0.0875], ["O", "4e", 0.0343, 0.1168, 0.8276], ["O", "4e", 0.0533, 0.6703, 0.1037], ["O", "4e", 0.1687, 0.1135, 0.1717], ["O", "4e", 0.2532, 0.5721, 0.9416], ["O", "4e", 0.2995, 0.5674, 0.4974], ["O", "4e", 0.3832, 0.5592, 0.2178], ["O", "4e", 0.4251, 0.7304, 0.0909]], "relaxed_in": "r²SCAN", "starting_structure": "a measured one from the Crystallography Open Database"}, "values": {"gap_slope_with_pressure_meV_per_GPa": null, "gap_slope_with_log_volume_eV": null, "least_direct_gap_slope_with_log_volume_eV": -4.0, "hydrostatic_bulk_modulus_GPa": 28.1}, "ground_state": {"method": "r²SCAN", "program": "dft", "energy_above_hull_meV_per_atom": 0, "band_gap_eV": 5.66, "magnetic_order": "none"}, "notes_on_the_results": {"notes": ["With 2% less and more volume (steps of 0.02 in ln V), and the shape and atoms relaxed, the pressure changes by +0.59 and −0.53 GPa, which is a bulk modulus of 28.1 GPa. Each 1% of volume changes a by 0.37%, b by 0.31% and c by 0.30%, and the angles too.", "The r²SCAN gap changes by +60 meV when squeezed and by −78 meV when stretched. Those make no single slope, as the top of the valence bands moves to another k-point when stretched. The squeezed side alone gives a dE/d ln V of −3.02 eV and the stretched side −3.90, and neither counts as a result.", "The least direct gap changes by +80 meV when squeezed and by −80 meV when stretched, so its dE/d ln V is −4.00 eV and its dE/dP is 142.1 meV per GPa.", "The remaining notes are on the crystal's structure and ground state.", "Learned potentials relaxed some other structures of this formula and put them higher, and DFT didn't calculate them, so one may still be lower."]}, "run_times": {"this_property": ["r²SCAN relaxation in a fixed cell, 9 runs (62 atoms, 72 k-points): from 32 s (2 steps) to 82 s (4 steps) on 16 vCPUs (AMD EPYC), summing to 9.3 min.", "r²SCAN single point with band energies, 3 runs (62 atoms, 20 k-points): from 22 s (bands at 39 k-points) to 31 s (bands at 40 k-points) on 16 vCPUs (AMD EPYC), summing to 76 s.", "Together these used 2.8 vCPU-hours."]}}